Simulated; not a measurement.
{"formula": "Sc6PtCu5", "space_group": "Cmmm", "property": "electric field gradients and quadrupole couplings", "method": {"name": "r²SCAN", "program": "dft", "known_error": "These runs use's own PAW data, which differ from the ground state's."}, "notes": ["The gradients are for atoms at rest. Vzz is the tensor's principal value of largest size. A coupling is the size of eQVzz/h, for the isotope's tabulated quadrupole moment Q (Stone, IAEA, INDC(NDS)-0833, 2021). A site's number counts its element's sites in the structure's order.", "Spin–orbit coupling is left out, which can move the gradients at and beside Pt. In our tests it moved some heavy elements' by next to nothing, and Bi's in Bi₂Se₃ by over half.", "We haven't compared a gradient at Pt with measurement, so the known error doesn't cover it."], "caution": "Some of these results are doubtful; see the notes after them.", "values": {"sites": {"Sc1": {"Vzz_1e21_V_per_m2": 1.08, "asymmetry": 0.62, "isotope": "45Sc", "quadrupole_coupling_size_MHz": 5.73, "highest_NQR_line_MHz": 1.18}, "Sc2": {"Vzz_1e21_V_per_m2": -0.67, "asymmetry": 0.47, "isotope": "45Sc", "quadrupole_coupling_size_MHz": 3.54, "highest_NQR_line_MHz": 0.741}, "Pt": {"Vzz_1e21_V_per_m2": -3.61, "asymmetry": 0.58, "Vzz_axis": "along b"}, "Cu1": {"Vzz_1e21_V_per_m2": 1.28, "asymmetry": 0.16, "isotope": "63Cu", "quadrupole_coupling_size_MHz": 6.83, "highest_NQR_line_MHz": 3.43}, "Cu2": {"Vzz_1e21_V_per_m2": null}, "Cu3": {"Vzz_1e21_V_per_m2": -0.23, "asymmetry": 0.01, "isotope": "63Cu", "quadrupole_coupling_size_MHz": 1.24, "highest_NQR_line_MHz": 0.621}}}, "structure": {"cell": {"a": 4.577, "b": 13.761, "c": 6.505}, "sites": [["Sc", "4k", 0, 0, 0.2504], ["Sc", "8n", 0, 0.3328, 0.2509], ["Pt", "2b", 0.5, 0, 0], ["Cu", "2c", 0.5, 0, 0.5], ["Cu", "4i", 0, 0.1678, 0], ["Cu", "4j", 0, 0.1632, 0.5]], "relaxed_in": "r²SCAN", "starting_structure": "a calculated one from the Alexandria database"}, "ground_state": {"method": "r²SCAN", "program": "dft", "energy_above_hull_meV_per_atom": 0, "magnetic_order": "none"}, "notes_on_the_results": {"notes": ["In 10²¹ V/m², Vzz comes out as −0.36 (asymmetry 0.29) at Cu2. That isn't given as a value, since it changes much with the k-points.", "At Pt, a coarser mesh of k-points changes the gradient by 17%.", "By Löwdin's projections in the DFT code, Pt's d orbitals hold 9.01 electrons, and dxy + dx²−y² − (dxz + dyz)/2 − dz² is 0.00, with z along the axis of Vzz. These counts move charge from anions to cations, so they compare only between sites with like neighbours, and to about 0.03 electron. A positive imbalance makes Vzz more positive, but uneven p orbitals, which aren't counted, often outweigh it.", "The gradient at Pt is what is left of large parts that cancel.", "At Sc1, Sc2, Cu1 and Cu3, a coarser mesh of k-points may change the gradient by up to a quarter, or by 0.04 × 10²¹ V/m² where it is small."]}, "run_times": {"this_property": ["r²SCAN single point with electric field gradients (12 atoms, 900 k-points): 48 s on 4 vCPUs (Intel Xeon).", "r²SCAN single point with electric field gradients on a coarser k-mesh as a check (12 atoms, 432 k-points): 22 s on 4 vCPUs (Intel Xeon).", "r²SCAN single point (12 atoms, 432 k-points): 1.9 min on 4 vCPUs (Intel Xeon).", "Together these used 12 vCPU-minutes."]}}